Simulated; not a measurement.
{"material": "Zr₂Ga on O-terminated diamond(001)", "family": "contacts to diamond", "design": {"semiconductor": "diamond", "face": "(001)", "contact": "Zr2Ga", "termination": "O"}, "name": "Zr₂Ga on O-terminated diamond(001)", "semiconductor": "diamond", "semiconductor_face": "(001)", "contact": "Zr2Ga", "contact_structure": "relaxed from COD 1524521", "contact_space_group": "I4/mcm", "spin": "none, so any magnetic order is left out", "terminating_element": "O", "segregated_element": null, "method": "Periodic cells of alternating semiconductor and contact, each with two interfaces and its own orientation of the contact, which takes the strain. The learned potential PET-MAD chose each cell's endings and arrangement. Our DFT code then relaxed all but the semiconductor's middle in r²SCAN (PAW, 480 eV). A barrier joins r²SCAN's Fermi level to the bulk's HSE06 band edges through the electrostatic potential in that middle, with spin–orbit coupling in the valence edge. It and the interface energy are means of the cell's two interfaces. The interface energy is against the bulk semiconductor and the strained contact, whose strain energy is the learned potential's, at the chemical potentials given, which are in the middle of any range that is left free, and against the pure element for any added atoms. That with no reservoir has each cell at the potentials that favour it least, of those that the two crystals allow. A relaxation has settled once its forces are under 0.12 eV/Å and the next step promises under 0.03 eV, or once they are under 0.35 eV/Å and two steps have gained under 0.03 eV.", "check_against_measurements": {"summary": "This method failed its comparison with measurements on such contacts. Against published hole barriers of 38 contacts on bare or terminated diamond, it was 0.62 eV off (root mean square), and 0.31 eV too high on average. The difference between two contacts or terminations was 0.66 eV off, which ties with the 0.67 eV of predicting none. Compounds and interface energies are unchecked. That comparison came before terminated faces were made to keep their order, and a rerun of most of those cases was no better. The calculated gap is 5.30 eV, against a measured 5.47 (as quoted by Baumann and Nemanich, Journal of Applied Physics 83, 2072, 1998). So these values are this method's, and aren't known to be a real contact's.", "properties": {}}, "notes": ["with one cell, the barrier is that of the arrangement found, and another search could give a different one", "the interface energy includes the added atoms' binding, against their own gas or crystal, so it can be negative", "every interface is clean and at 0 K; the search lets the outer 3 to 4 Å of each crystal mix, which for a reactive metal can take up most or all of the contact, as that may be only 11 Å thick", "the search is short and can miss the lowest arrangement, and the barriers have no image lowering or band bending", "the k-mesh is shifted to leave out the zone's centre, so states at a band's very edge aren't sampled; a negative barrier means that the Fermi level lies in the band, and its size is rough", "VASP supplied the band edges' small steps from the k-mesh to the true extrema, and the spin–orbit shift", "each face has one terminating atom for each of its outer atoms, and the search favoured arrangements that keep that layer on it under the contact"], "electron_barrier_eV": 2.96, "hole_barrier_eV": 2.34, "hse06_band_gap_eV": 5.3, "interface_energy_J_per_m2": -5.8, "interface_energy_with_no_reservoir_J_per_m2": -5.54, "values_are": "means over the cells", "cells_without_a_result": 0, "barrier_standard_error_eV": 0.52, "barrier_standard_error_is": "from the 0.52 eV by which such a contact's cells usually scatter", "chemical_potentials_against_the_elements_eV": {"C": 0.0, "Zr": -0.4, "Ga": -0.81}, "cells": [{"contact_face": "(001)", "contact_strains_percent": [6.2, 6.2], "area_angstrom2": 50.7, "formula": "C152Ga10O16Zr24", "electron_barrier_eV": 2.96, "hole_barrier_eV": 2.34, "interface_energy_J_per_m2": -5.8, "k_mesh": [4, 4, 1], "largest_force_eV_per_angstrom": 0.31, "relaxation_settled": true, "thickest_mixed_layer_angstrom": 0.0, "contact_atoms": 34, "contact_atoms_over_3.6_angstrom_from_the_semiconductors": 26, "structure_from_the_learned_potential": {"lattice_angstrom": [[5.035, 5.035, 0.0], [-5.035, 5.035, 0.0], [-3.709, -1.275, 34.478]], "species": ["Zr", "Zr", "Zr", "Zr", "Ga", "Ga", "Zr", "Zr", "Zr", "Zr", "O", "O", "O", "O", "O", "O", "O", "O", "C", "C", "C", "C", "C", "C", "C", "C", "C", "C", "C", "C", "C", "C", "C", "C", "C", "C", "C", "C", "C", "C", "C", "C", "C", "C", "C", "C", "C", "C", "C", "C", "C", "C", "C", "C", "C", "C", "C", "C", "C", "C", "C", "C", "C", "C", "C", "C", "C", "C", "C", "C", "C", "C", "C", "C", "C", "C", "C", "C", "C", "C", "C", "C", "C", "C", "C", "C", "C", "C", "C", "C", "C", "C", "C", "C", "C", "C", "C", "C", "C", "C", "C", "C", "C", "C", "C", "C", "C", "C", "C", "C", "C", "C", "C", "C", "C", "C", "C", "C", "C", "C", "C", "C", "C", "C", "C", "C", "C", "C", "C", "C", "C", "C", "C", "C", "C", "C", "C", "C", "C", "C", "C", "C", "C", "C", "C", "C", "C", "C", "C", "C", "C", "C", "C", "C", "C", "C", "C", "C", "C", "C", "C", "C", "C", "C", "C", "C", "C", "C", "C", "C", "O", "O", "O", "O", "O", "O", "O", "O", "Zr", "Zr", "Zr", "Zr", "Ga", "Ga", "Zr", "Zr", "Zr", "Zr", "Ga", "Ga", "Zr", "Zr", "Zr", "Zr", "Ga", "Ga", "Zr", "Zr", "Zr", "Zr", "Ga", "Ga"], "cartesian_positions_angstrom": [[1.263, 5.361, -12.604], [1.262, 2.226, -12.598], [-2.199, 3.79, -12.494], [-0.297, 8.824, -12.492], [3.783, 6.302, -11.184], [-1.254, 6.307, -11.182], [-3.773, 6.193, -9.63], [1.259, 6.401, -9.624], [3.718, 3.781, -9.42], [-1.194, 3.778, -9.42], [0.062, 2.482, -8.393], [0.058, 5.074, -8.393], [2.46, 5.074, -8.393], [2.462, 2.482, -8.393], [0.02, 7.571, -8.369], [0.022, 10.051, -8.37], [-2.533, 5.016, -8.37], [2.503, 7.57, -8.369], [0.45, 2.506, -7.055], [2.075, 5.046, -7.054], [0.444, 5.034, -7.054], [2.08, 2.509, -7.055], [0.442, 7.566, -7.044], [-4.596, 5.028, -7.042], [-2.95, 5.03, -7.041], [2.084, 7.571, -7.042], [2.441, 3.778, -6.257], [0.086, 3.768, -6.252], [0.087, 6.298, -6.244], [0.079, 1.257, -6.235], [-2.594, 6.293, -6.23], [2.435, 6.304, -6.24], [-2.591, 3.781, -6.229], [0.078, 8.812, -6.233], [3.776, 3.771, -5.422], [-1.248, 3.773, -5.422], [-1.249, 6.296, -5.422], [3.774, 6.292, -5.427], [-3.78, 6.293, -5.263], [1.264, 3.775, -5.266], [-3.776, 3.778, -5.257], [1.26, 6.303, -5.26], [-1.258, 7.553, -4.49], [-1.257, 5.034, -4.497], [-1.259, 2.514, -4.497], [3.776, 5.034, -4.498], [1.258, 2.514, -4.411], [1.257, 5.038, -4.411], [1.26, 7.556, -4.402], [-3.776, 5.039, -4.406], [0.0, 0.0, -3.561], [0.0, 2.518, -3.561], [-2.518, 2.518, -3.561], [-2.518, 5.036, -3.561], [2.518, 2.518, -3.561], [2.518, 5.036, -3.561], [0.0, 5.036, -3.561], [0.0, 7.553, -3.561], [0.0, 1.259, -2.67], [0.0, 3.777, -2.67], [-2.518, 3.777, -2.67], [-2.518, 6.294, -2.67], [2.518, 3.777, -2.67], [2.518, 6.294, -2.67], [0.0, 6.294, -2.67], [0.0, 8.812, -2.67], [-3.777, 3.777, -1.78], [1.259, 1.259, -1.78], [-1.259, 1.259, -1.78], [-1.259, 3.777, -1.78], [-1.259, 6.294, -1.78], [3.777, 3.777, -1.78], [1.259, 3.777, -1.78], [1.259, 6.294, -1.78], [-3.777, 5.036, -0.89], [1.259, 2.518, -0.89], [-1.259, 2.518, -0.89], [-1.259, 5.036, -0.89], [-1.259, 7.553, -0.89], [3.777, 5.036, -0.89], [1.259, 5.036, -0.89], [1.259, 7.553, -0.89], [-2.518, 2.518, 0.0], [-2.518, 5.036, 0.0], [0.0, 0.0, 0.0], [0.0, 2.518, 0.0], [0.0, 5.036, 0.0], [0.0, 7.553, 0.0], [2.518, 2.518, 0.0], [2.518, 5.036, 0.0], [-2.518, 3.777, 0.89], [-2.518, 6.294, 0.89], [0.0, 1.259, 0.89], [0.0, 3.777, 0.89], [0.0, 6.294, 0.89], [0.0, 8.812, 0.89], [2.518, 3.777, 0.89], [2.518, 6.294, 0.89], [-1.259, 1.259, 1.78], [-1.259, 3.777, 1.78], [-3.777, 3.777, 1.78], [1.259, 1.259, 1.78], [1.259, 3.777, 1.78], [1.259, 6.294, 1.78], [-1.259, 6.294, 1.78], [3.777, 3.777, 1.78], [-1.259, 2.518, 2.67], [-1.259, 5.036, 2.67], [-3.777, 5.036, 2.67], [1.259, 2.518, 2.67], [1.259, 5.036, 2.67], [1.259, 7.553, 2.67], [-1.259, 7.553, 2.67], [3.777, 5.036, 2.67], [0.0, 0.0, 3.561], [0.0, 2.518, 3.561], [-2.518, 2.518, 3.561], [-2.518, 5.036, 3.561], [2.518, 2.518, 3.561], [2.518, 5.036, 3.561], [0.0, 5.036, 3.561], [0.0, 7.553, 3.561], [2.519, 3.778, 4.451], [-2.525, 3.778, 4.45], [-0.002, 3.777, 4.451], [-2.518, 6.294, 4.45], [0.002, 1.261, 4.451], [0.0, 6.294, 4.448], [-0.004, 8.811, 4.45], [2.511, 6.291, 4.452], [1.254, 6.285, 5.346], [1.258, 3.783, 5.341], [-3.774, 6.281, 5.339], [-1.264, 3.766, 5.335], [-3.78, 3.775, 5.344], [-1.261, 8.806, 5.345], [-1.258, 6.293, 5.341], [-1.262, 1.264, 5.335], [1.257, 2.512, 6.207], [1.26, 7.548, 6.222], [3.772, 5.039, 6.212], [-1.266, 5.026, 6.214], [-3.787, 5.03, 6.255], [1.267, 5.034, 6.258], [-1.267, 7.548, 6.248], [-1.253, 2.515, 6.248], [0.061, 2.509, 7.124], [2.453, 2.511, 7.12], [-2.466, 5.034, 7.124], [2.58, 5.032, 7.128], [2.47, 7.555, 7.128], [0.046, 7.548, 7.119], [-0.06, 5.033, 7.123], [4.967, 5.029, 7.131], [2.515, 3.773, 8.027], [-2.524, 6.289, 8.03], [-0.002, 6.296, 8.027], [2.514, 6.291, 8.031], [0.0, 3.769, 8.029], [-2.512, 3.778, 8.032], [-0.002, 1.254, 8.034], [-0.003, 8.802, 8.03], [1.25, 5.889, 8.853], [-3.78, 5.869, 8.854], [-3.778, 4.173, 8.848], [-1.257, 1.674, 8.846], [-1.27, 6.699, 8.847], [-1.254, 3.351, 8.849], [-1.271, 8.401, 8.851], [1.259, 4.194, 8.849], [1.286, 6.293, 10.181], [-3.751, 3.774, 10.178], [-1.244, 6.307, 10.179], [-1.25, 8.792, 10.182], [-3.704, 6.228, 10.191], [-1.189, 1.321, 10.187], [-1.186, 3.713, 10.187], [1.332, 3.838, 10.188], [0.006, 7.55, 11.33], [2.621, 5.125, 11.328], [-2.414, 4.942, 11.332], [0.189, 2.516, 11.331], [0.076, 5.04, 13.001], [-4.961, 5.037, 13.002], [1.037, 7.557, 14.328], [-2.458, 5.992, 14.333], [2.582, 4.09, 14.338], [-0.87, 2.522, 14.345], [0.069, 5.048, 15.511], [-4.964, 5.033, 15.512], [-0.905, 7.556, 16.835], [1.053, 2.518, 16.834], [2.586, 6.016, 16.831], [-2.446, 4.061, 16.831], [-4.962, 5.039, 18.14], [0.073, 5.035, 18.141], [-0.9, 2.519, 19.444], [1.047, 7.552, 19.444], [-2.45, 6.021, 19.447], [2.59, 4.051, 19.447], [0.075, 5.033, 20.771], [-4.964, 5.036, 20.773]]}, "structure_relaxed_in_r2scan": {"lattice_angstrom": [[5.035, 5.035, 0.0], [-5.035, 5.035, 0.0], [-3.735, -1.265, 34.334]], "species": ["Zr", "Zr", "Zr", "Zr", "Ga", "Ga", "Zr", "Zr", "Zr", "Zr", "O", "O", "O", "O", "O", "O", "O", "O", "C", "C", "C", "C", "C", "C", "C", "C", "C", "C", "C", "C", "C", "C", "C", "C", "C", "C", "C", "C", "C", "C", "C", "C", "C", "C", "C", "C", "C", "C", "C", "C", "C", "C", "C", "C", "C", "C", "C", "C", "C", "C", "C", "C", "C", "C", "C", "C", "C", "C", "C", "C", "C", "C", "C", "C", "C", "C", "C", "C", "C", "C", "C", "C", "C", "C", "C", "C", "C", "C", "C", "C", "C", "C", "C", "C", "C", "C", "C", "C", "C", "C", "C", "C", "C", "C", "C", "C", "C", "C", "C", "C", "C", "C", "C", "C", "C", "C", "C", "C", "C", "C", "C", "C", "C", "C", "C", "C", "C", "C", "C", "C", "C", "C", "C", "C", "C", "C", "C", "C", "C", "C", "C", "C", "C", "C", "C", "C", "C", "C", "C", "C", "C", "C", "C", "C", "C", "C", "C", "C", "C", "C", "C", "C", "C", "C", "C", "C", "C", "C", "C", "C", "O", "O", "O", "O", "O", "O", "O", "O", "Zr", "Zr", "Zr", "Zr", "Ga", "Ga", "Zr", "Zr", "Zr", "Zr", "Ga", "Ga", "Zr", "Zr", "Zr", "Zr", "Ga", "Ga", "Zr", "Zr", "Zr", "Zr", "Ga", "Ga"], "cartesian_positions_angstrom": [[1.26, 5.338, -12.649], [1.26, 2.231, -12.646], [-2.224, 3.782, -12.521], [-0.291, 8.817, -12.524], [3.778, 6.298, -11.182], [-1.258, 6.299, -11.182], [-3.774, 6.22, -9.677], [1.262, 6.368, -9.677], [3.752, 3.776, -9.414], [-1.229, 3.776, -9.416], [0.05, 2.492, -8.395], [0.054, 5.057, -8.393], [2.468, 5.058, -8.392], [2.471, 2.492, -8.392], [0.036, 7.564, -8.37], [0.034, 10.062, -8.37], [-2.548, 5.025, -8.371], [2.487, 7.565, -8.372], [0.447, 2.516, -7.074], [2.08, 5.034, -7.069], [0.446, 5.032, -7.07], [2.08, 2.515, -7.068], [0.444, 7.561, -7.054], [-4.591, 5.027, -7.055], [-2.956, 5.027, -7.056], [2.078, 7.564, -7.057], [2.444, 3.774, -6.25], [0.074, 3.772, -6.256], [0.084, 6.292, -6.248], [0.076, 1.26, -6.249], [-2.59, 6.292, -6.244], [2.438, 6.296, -6.248], [-2.595, 3.777, -6.239], [0.085, 8.813, -6.237], [3.782, 3.774, -5.425], [-1.259, 3.779, -5.426], [-1.252, 6.288, -5.433], [3.775, 6.292, -5.434], [-3.777, 6.291, -5.266], [1.256, 3.775, -5.27], [-3.772, 3.772, -5.254], [1.261, 6.289, -5.261], [-1.26, 7.546, -4.502], [-1.259, 5.036, -4.497], [-1.258, 2.515, -4.502], [3.776, 5.036, -4.5], [1.26, 2.516, -4.413], [1.26, 5.029, -4.408], [1.259, 7.547, -4.406], [-3.777, 5.033, -4.408], [0.0, 0.0, -3.561], [0.0, 2.518, -3.561], [-2.518, 2.518, -3.561], [-2.518, 5.036, -3.561], [2.518, 2.518, -3.561], [2.518, 5.036, -3.561], [0.0, 5.036, -3.561], [0.0, 7.553, -3.561], [0.0, 1.259, -2.67], [0.0, 3.777, -2.67], [-2.518, 3.777, -2.67], [-2.518, 6.294, -2.67], [2.518, 3.777, -2.67], [2.518, 6.294, -2.67], [0.0, 6.294, -2.67], [0.0, 8.812, -2.67], [-3.777, 3.777, -1.78], [1.259, 1.259, -1.78], [-1.259, 1.259, -1.78], [-1.259, 3.777, -1.78], [-1.259, 6.294, -1.78], [3.777, 3.777, -1.78], [1.259, 3.777, -1.78], [1.259, 6.294, -1.78], [-3.777, 5.036, -0.89], [1.259, 2.518, -0.89], [-1.259, 2.518, -0.89], [-1.259, 5.036, -0.89], [-1.259, 7.553, -0.89], [3.777, 5.036, -0.89], [1.259, 5.036, -0.89], [1.259, 7.553, -0.89], [-2.518, 2.518, 0.0], [-2.518, 5.036, 0.0], [0.0, 0.0, 0.0], [0.0, 2.518, 0.0], [0.0, 5.036, 0.0], [0.0, 7.553, 0.0], [2.518, 2.518, 0.0], [2.518, 5.036, 0.0], [-2.518, 3.777, 0.89], [-2.518, 6.294, 0.89], [0.0, 1.259, 0.89], [0.0, 3.777, 0.89], [0.0, 6.294, 0.89], [0.0, 8.812, 0.89], [2.518, 3.777, 0.89], [2.518, 6.294, 0.89], [-1.259, 1.259, 1.78], [-1.259, 3.777, 1.78], [-3.777, 3.777, 1.78], [1.259, 1.259, 1.78], [1.259, 3.777, 1.78], [1.259, 6.294, 1.78], [-1.259, 6.294, 1.78], [3.777, 3.777, 1.78], [-1.259, 2.518, 2.67], [-1.259, 5.036, 2.67], [-3.777, 5.036, 2.67], [1.259, 2.518, 2.67], [1.259, 5.036, 2.67], [1.259, 7.553, 2.67], [-1.259, 7.553, 2.67], [3.777, 5.036, 2.67], [0.0, 0.0, 3.561], [0.0, 2.518, 3.561], [-2.518, 2.518, 3.561], [-2.518, 5.036, 3.561], [2.518, 2.518, 3.561], [2.518, 5.036, 3.561], [0.0, 5.036, 3.561], [0.0, 7.553, 3.561], [2.513, 3.776, 4.452], [-2.518, 3.776, 4.452], [-0.004, 3.776, 4.449], [-2.519, 6.295, 4.452], [-0.001, 1.259, 4.452], [-0.004, 6.294, 4.45], [-0.001, 8.812, 4.449], [2.517, 6.295, 4.451], [1.256, 6.284, 5.34], [1.254, 3.785, 5.341], [-3.777, 6.289, 5.342], [-1.258, 3.771, 5.344], [-3.78, 3.777, 5.341], [-1.259, 8.81, 5.337], [-1.261, 6.294, 5.343], [-1.26, 1.263, 5.343], [1.262, 2.519, 6.209], [1.256, 7.548, 6.209], [3.779, 5.036, 6.215], [-1.26, 5.032, 6.217], [-3.775, 5.031, 6.245], [1.261, 5.036, 6.254], [-1.262, 7.554, 6.242], [-1.257, 2.517, 6.25], [0.062, 2.517, 7.117], [2.463, 2.514, 7.121], [-2.465, 5.031, 7.122], [2.575, 5.035, 7.124], [2.46, 7.554, 7.119], [0.05, 7.551, 7.114], [-0.055, 5.029, 7.123], [4.984, 5.034, 7.124], [2.514, 3.776, 8.027], [-2.525, 6.287, 8.027], [-0.007, 6.295, 8.023], [2.508, 6.296, 8.028], [0.002, 3.77, 8.031], [-2.522, 3.774, 8.034], [-0.01, 1.262, 8.03], [-0.004, 8.804, 8.025], [1.247, 5.892, 8.848], [-3.783, 5.885, 8.852], [-3.788, 4.176, 8.85], [-1.267, 1.668, 8.852], [-1.27, 6.696, 8.845], [-1.256, 3.362, 8.849], [-1.267, 8.406, 8.848], [1.26, 4.183, 8.856], [1.281, 6.286, 10.168], [-3.753, 3.778, 10.168], [-1.246, 6.308, 10.167], [-1.244, 8.796, 10.169], [-3.722, 6.25, 10.179], [-1.203, 1.303, 10.178], [-1.203, 3.727, 10.176], [1.315, 3.815, 10.181], [0.01, 7.55, 11.346], [2.601, 5.096, 11.335], [-2.435, 4.97, 11.333], [0.137, 2.515, 11.348], [0.031, 5.039, 12.999], [-5.004, 5.028, 12.999], [1.029, 7.552, 14.342], [-2.494, 6.018, 14.325], [2.541, 4.052, 14.326], [-0.93, 2.517, 14.336], [0.036, 5.038, 15.483], [-4.999, 5.031, 15.483], [-0.934, 7.552, 16.783], [1.022, 2.517, 16.786], [2.561, 5.998, 16.796], [-2.475, 4.072, 16.797], [-4.993, 5.035, 18.044], [0.043, 5.034, 18.044], [-0.91, 2.517, 19.306], [0.994, 7.552, 19.305], [-2.475, 6.044, 19.305], [2.56, 4.026, 19.304], [0.044, 5.035, 20.63], [-4.994, 5.034, 20.63]]}}], "notes_on_the_results": {"notes": ["the search could add or remove atoms at the chemical potentials given, as if from a reservoir, and the interface energy includes what that gained; had the two crystals been their only source, with pure elements left over, the same cells would give −5.54 J/m², or less if those elements reacted in turn"]}, "run_times": ["structure search with the learned potential PET-MAD, 5 runs (202 to 240 atoms): 934 to 1,827 s each on 16 vCPUs (AMD EPYC, Intel Xeon).", "r²SCAN relaxation in our DFT code (202 atoms): 409 s on 16 vCPUs (Intel Xeon).", "r²SCAN single point in our DFT code (202 atoms): 1,003 s on 16 vCPUs (Intel Xeon)."]}